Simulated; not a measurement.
{"formula": "CsAu(NH3)", "space_group": "C2/c", "property": "Seebeck coefficient against doping and temperature", "of": {"carriers": "electrons"}, "method": {"name": "Boltzmann equation at a constant relaxation time, on r²SCAN's bands with spin–orbit coupling", "program": "The DFT code and BoltzTraP2 26.3.1", "known_error": "In our only tests with gaps over 1 eV in r²SCAN, on three oxides and TiCoSb, whose gaps reach 2.2 eV, it fell short of all 14 measured coefficients, typically by a third. Our checks add no k-points between the lines that a note describes, so a value can occasionally be off by several times what they show, above all where many bands cross near an edge, as in a supercell."}, "notes": ["Each mass is that of one parabolic band with as many electrons and the same conductivity or Seebeck coefficient. Those are of the electrons alone, and count the undoped crystal's own among them.", "The values without an axis are for grains of all orientations side by side. In so low a symmetry the axes are the conductivity's principal ones, which are found anew at each doping and temperature.", "While one sign of carrier conducts, the coefficient depends on how the relaxation time changes with energy, and not on its length. The second set of values has scattering in proportion to the density of states, which in doped crystals missed measurements by more, nearly always falling short, and sometimes had the wrong sign.", "The highest power factor is sought among the dopings of 10¹⁷ to 10²¹ per cm³ that give the coefficient the carriers' own sign, and leave the Fermi level within 0.5 eV of the gap.", "Doping only moves the Fermi level in the static crystal's bands, which is crude at 10²¹ per cm³. Phonon drag and polarons are left out, and whether the crystal can be so doped or so heated isn't calculated."], "caution": "Some of these results are doubtful; see the notes after them.", "values": {"net_doping_per_cm3": [1e+18, 1e+19, 1e+20, 1e+21], "seebeck_coefficient_microvolt_per_K": {"300 K": [-530, -335, -162, -33], "600 K": [-626, -428, -236, -72], "900 K": [-601, -475, -280, -103]}, "seebeck_coefficient_with_scattering_by_density_of_states_microvolt_per_K": {"300 K": [-456, -262, -99, -36], "600 K": [-575, -378, -196, -59], "900 K": [-541, -438, -248, -79]}, "seebeck_coefficient_by_axis_microvolt_per_K": {"best conducting": {"300 K": [-534, -339, -166, -38], "600 K": [-634, -436, -244, -77], "900 K": [-618, -483, -288, -107]}, "second": {"300 K": [-534, -339, -168, -39], "600 K": [-637, -439, -247, -82], "900 K": [-577, -488, -293, -115]}, "third": {"300 K": [-520, -324, -146, 15], "600 K": [-594, -395, -199, -14], "900 K": [-614, -428, -229, -42]}}, "conductivity_over_relaxation_time_1e18_per_ohm_m_s": {"300 K": [0.052, 0.51, 4.6, 32], "600 K": [0.042, 0.41, 4.0, 32], "900 K": [0.042, 0.38, 3.7, 32]}, "conductivity_over_relaxation_time_by_axis_1e18_per_ohm_m_s": {"best conducting": {"300 K": [0.061, 0.6, 5.4, 45], "600 K": [0.051, 0.51, 4.9, 45], "900 K": [0.053, 0.48, 4.7, 45]}, "second": {"300 K": [0.054, 0.53, 4.8, 41], "600 K": [0.046, 0.46, 4.4, 42], "900 K": [0.05, 0.44, 4.3, 42]}, "third": {"300 K": [0.042, 0.41, 3.5, 11], "600 K": [0.029, 0.28, 2.6, 11], "900 K": [0.023, 0.21, 2.0, 10]}}, "undoped_seebeck_coefficient_microvolt_per_K": {"600 K": -100, "900 K": -96}, "undoped_seebeck_coefficient_with_scattering_by_density_of_states_microvolt_per_K": {"600 K": 63, "900 K": 39}, "undoped_seebeck_coefficient_by_axis_microvolt_per_K": {"best conducting": {"600 K": 166, "900 K": 75}, "second": {"600 K": -132, "900 K": -154}, "third": {"600 K": -1004, "900 K": -643}}, "undoped_conductivity_over_relaxation_time_1e18_per_ohm_m_s": {"600 K": 0.00035, "900 K": 0.017}, "undoped_conductivity_over_relaxation_time_by_axis_1e18_per_ohm_m_s": {"best conducting": {"600 K": 0.00051, "900 K": 0.025}, "second": {"600 K": 0.00042, "900 K": 0.021}, "third": {"600 K": 0.00013, "900 K": 0.0057}}, "undoped_carriers_of_each_sign_per_cm3": {"600 K": 4600000000000000.0, "900 K": 2.5e+17}, "fermi_level_above_the_conduction_band_bottom_eV": {"300 K": [-0.09, -0.03, 0.04, 0.23], "600 K": [-0.25, -0.13, 0.0, 0.22], "900 K": [-0.42, -0.25, -0.06, 0.21]}, "conductivity_mass_in_electron_masses": {"300 K": [0.54, 0.55, 0.61, 0.88], "600 K": [0.68, 0.68, 0.71, 0.87], "900 K": [0.75, 0.75, 0.77, 0.87]}, "seebeck_mass_in_electron_masses": {"300 K": [1.3, 1.3, 1.5, 1.1], "600 K": [1.4, 1.4, 1.4, 1.2], "900 K": [1.3, 1.3, 1.3, 1.2]}, "highest_power_factor_over_relaxation_time_1e10_W_per_m_K2_s": {"300 K": 12, "600 K": 25, "900 K": 39}, "doping_at_that_power_factor_per_cm3": {"300 K": 1e+20, "600 K": 3e+20, "900 K": 4e+20}, "seebeck_coefficient_at_that_power_factor_microvolt_per_K": {"300 K": -140, "600 K": -164, "900 K": -162}, "gap_of_these_bands_eV": 1.06}, "structure": {"cell": {"a": 7.623, "b": 7.007, "c": 16.654, "beta": 103.5}, "sites": [["Cs", "8f", 0.0717, 0.1258, 0.3949], ["Au", "8f", 0.102, 0.3753, 0.951], ["N", "8f", 0.2222, 0.519, 0.2489], ["H", "8f", 0.1695, 0.4542, 0.7991], ["H", "8f", 0.2466, 0.376, 0.2493], ["H", "8f", 0.1207, 0.4554, 0.6975]], "relaxed_in": "r²SCAN", "starting_structure": "a measured one from the Crystallography Open Database"}, "ground_state": {"method": "r²SCAN", "program": "dft", "energy_above_hull_meV_per_atom": 12, "magnetic_order": "none"}, "notes_on_the_results": {"notes": ["The undoped crystal's own electrons and holes change the coefficient by 10 μV/K or more up to 10¹⁸ per cm³ at 900 K, and the second set's often at heavier doping and lower temperature too. Those values hang on the gap, and on giving electrons and holes the same relaxation time. r²SCAN usually makes a gap too narrow. HSE06 gives these bands a gap of 1.08 eV.", "The bands have a gap of 1.06 eV, against a gap of 1.09 eV without spin–orbit coupling.", "The sums count the calculated bands' states within 1.2 eV of the band edges, with BoltzTraP2's limit on the Fermi function's argument (fd._FD_XMAX) set to 60. For the second set, our script finds the mean squared velocity at each energy in bins of 0.005 meV, on up to eight randomly shifted k-meshes.", "BoltzTraP2 interpolated the bands from 1,258 k-points that symmetry leaves distinct, and misses further points near the edges by about 1 meV. The crystal's lattice planes lie up to 16.2 Å apart, so each k-point near a band edge was put on a line of 16 across the zone, at right angles to those planes. As a check, the sums were repeated with lines of half as many, and with a Fourier series that is smoother from one line to the next, each time with other random shifts. That changes the given tables of Seebeck coefficients and conductivities by 1% or less, with a coefficient's size taken as at least 86 μV/K and at most 500.", "The undoped values hang on the gap, and the coefficient above all on the assumption that electrons and holes have the same relaxation time. At 600 and 900 K the two sets disagree even in its sign, so the bands alone don't settle it. At 600 K they hold only for a perfect crystal, since a real one's defects can outnumber so few carriers. At 300 K so few carriers cross the gap that they aren't given.", "The remaining notes are on the crystal's structure and ground state.", "At its size, the gap in r²SCAN is typically 20 to 40% too narrow, by our tests, and can be under half the real one."]}, "run_times": {"this_property": ["r²SCAN+SOC single point with band energies, 4 runs (24 atoms, 24 k-points): from 28 s (bands at 32 k-points) to 1.8 min (bands at 143 k-points) on 16 vCPUs (AMD EPYC), summing to 5.6 min.", "r²SCAN+SOC single point with band energies, 4 runs (24 atoms, 24 k-points): from 1.8 min to 6.5 min (both of those: bands at 214 k-points) on 16 vCPUs (Intel Xeon), summing to 18 min.", "BoltzTraP2, band interpolation and Boltzmann transport, 3 runs (24 atoms, 6 bands): from 10 s (634 irreducible k-points) to 46 s (1,258 irreducible k-points) on 4 vCPUs (AMD EPYC), summing to 89 s.", "Together these used 6.4 vCPU-hours."]}}